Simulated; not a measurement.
{"formula": "C9H6Br2Cl2N4O2", "space_group": "P-1", "property": "Bader charges", "method": {"name": "r²SCAN+rVV10, with Bader's analysis of the density", "program": "our DFT code", "known_error": "In our tests on over 100 crystals, our DFT code's and VASP's mean charges of an element differed by 0.01 e in the median, and by about 0.3 e at most, in perchlorates, where our DFT code's match a calculation with all the electrons."}, "notes": ["Sites are numbered by element in the order of the structure's list, and are given only where an element's atoms differ by 0.05 e or more.", "A Bader charge is not an oxidation state: in a salt it's usually smaller, and in an alloy it also counts how the atoms share the space.", "Our own script averages the atoms' charges, and gives any maximum of the density on a bond between two like atoms of a non-metal or metalloid to those atoms."], "caution": "The crystal's structure or ground state is in some doubt; see the notes after the results.", "structure": {"cell": {"a": 6.832, "b": 8.559, "c": 10.973, "alpha": 99.58, "beta": 99.73, "gamma": 94.57}, "sites": [["C", "2i", -0.0023, 0.1143, 0.3665], ["C", "2i", 0.0861, 0.5393, 0.7594], ["C", "2i", 0.0912, 0.5301, 0.229], ["C", "2i", 0.1443, 0.0271, 0.1847], ["C", "2i", 0.1473, 0.6797, 0.8645], ["C", "2i", 0.1528, 0.4398, 0.1152], ["C", "2i", 0.1497, 0.1316, 0.2995], ["C", "2i", 0.1602, 0.0019, 0.6827], ["C", "2i", 0.1665, 0.0991, 0.8008], ["H", "2i", 0.0067, 0.2264, -0.0124], ["H", "2i", 0.0025, 0.1911, 0.4562], ["H", "2i", 0.2904, 0.9552, 0.0395], ["H", "2i", 0.3198, 0.2883, 0.9344], ["H", "2i", 0.4182, 0.1113, 0.1538], ["H", "2i", 0.4312, 0.2311, 0.8068], ["O", "2i", 0.2953, 0.7755, 0.885], ["O", "2i", 0.3042, 0.4669, 0.0745], ["N", "2i", -0.0013, 0.6811, 0.9358], ["N", "2i", 0.0141, 0.0826, 0.8626], ["N", "2i", 0.2933, 0.035, 0.1192], ["N", "2i", 0.3228, 0.2085, 0.8554], ["Br", "2i", 0.2312, 0.4816, 0.6352], ["Br", "2i", 0.2504, 0.7012, 0.3324], ["Cl", "2i", 0.3507, 0.0286, 0.5998], ["Cl", "2i", 0.3492, 0.2777, 0.3545]], "relaxed_in": "r²SCAN+rVV10", "starting_structure": "a measured one from the Crystallography Open Database"}, "values": {"mean_charges_e": {"C": 0.61, "H": 0.43, "O": -1.2, "N": -1.32, "Br": 0.05, "Cl": -0.26}, "charges_of_unlike_sites_e": {"C1": 0.05, "C2": -0.05, "C3": -0.06, "C4": 1.16, "C5": 1.55, "C6": 1.55, "C7": 0.07, "C8": 0.08, "C9": 1.16, "H1": 0.55, "H2": 0.11, "H3": 0.48, "H4": 0.49, "H5": 0.48, "H6": 0.45}, "mean_basin_volumes_Å3": {"C": 7.8, "H": 3.5, "O": 19.0, "N": 14.9, "Br": 33.4, "Cl": 26.9}}, "ground_state": {"method": "r²SCAN+rVV10", "program": "our DFT code", "energy_above_hull_meV_per_atom": 217, "magnetic_order": "none"}, "notes_on_the_results": {"notes": ["The remaining notes are on the crystal's structure and ground state.", "In our tests on crystals of molecules, so narrow a gap in r²SCAN+rVV10 was typically 25 to 40% narrower than HSE06's, which may itself be too narrow."]}, "run_times": {"this_property": ["Our DFT code, r²SCAN+rVV10 single point with Bader charges (50 atoms, 72 k-points): 46 s on 16 vCPUs (Intel Xeon)."]}}